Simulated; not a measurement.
{"formula": "Li5NbO5", "space_group": "C2/c", "property": "electronic permittivity and Born charges", "method": {"name": "HSE06 perturbation theory, with the ions held, on the structure from r²SCAN", "program": "dft", "known_error": "In our tests of HSE06 on 19 crystals without moments, the electronic permittivity was typically 2% from the measured one, and at worst 35% too low."}, "notes": ["The indices and the reflectance, at normal incidence, hold well below the gap and above the vibrations, and the polarisability is by Clausius and Mossotti's relation. A single permittivity is a mean over directions, and the single index and the reflectance follow from the mean electronic permittivity. The principal indices are listed lowest first, and the birefringence is their spread.", "Tensors have x along a and y in the plane of a and b, and a Born tensor is that of the atom at its site's listed position, with a row for each direction of the field. An element's sites are numbered in the structure's order.", "The structure's stability wasn't tested in HSE06.", "The remaining notes are on the crystal's structure and ground state.", "In a wide-gap oxide of Ti, V, Nb, Ta, Mo or W, the gap in r²SCAN is typically 0 to 15% below the measured edge of absorption, by our tests."], "caution": "The crystal's structure or ground state is in some doubt; see the notes after the results.", "values": {"electronic_permittivity": 3.03, "refractive_index": 1.74, "principal_refractive_indices": [1.705, 1.742, 1.776], "birefringence": 0.071, "reflectance_below_the_gap": 0.073, "electronic_polarisability_Å3_per_formula_unit": 10.9, "electronic_permittivity_tensor": [[3.05, 0, 0.04], [0, 2.91, 0], [0.04, 0, 3.13]], "born_charges_e": [{"site": "Li1", "mean": 1.07, "tensor": [[1.41, 0, -0.01], [0, 1.04, 0], [-0.06, 0, 0.75]]}, {"site": "Li2", "mean": 0.98, "tensor": [[0.79, -0.2, -0.11], [-0.2, 1.03, 0.04], [-0.08, -0.15, 1.14]]}, {"site": "Li3", "mean": 1.15, "tensor": [[1.2, -0.17, 0.07], [-0.15, 1.12, -0.11], [0.11, -0.06, 1.12]]}, {"site": "Nb", "mean": 4.53, "tensor": [[4.84, 0, 0.47], [0, 3.48, 0], [0.41, 0, 5.28]]}, {"site": "O1", "mean": -1.83, "tensor": [[-1.12, 0, -0.08], [0, -3.06, 0], [-0.07, 0, -1.3]]}, {"site": "O2", "mean": -1.98, "tensor": [[-2.21, 0.55, 0.69], [0.55, -1.44, -0.4], [0.66, -0.59, -2.31]]}, {"site": "O3", "mean": -2.03, "tensor": [[-2.35, 0.23, -0.84], [0.19, -1.44, 0.09], [-0.84, 0.2, -2.31]]}]}, "structure": {"cell": {"a": 5.66, "b": 9.209, "c": 8.948, "beta": 104.25}, "sites": [["Li", "4e", 0, 0.1694, 0.25], ["Li", "8f", 0.1243, 0.3253, 0.0598], ["Li", "8f", 0.1583, 0.1138, 0.5422], ["Nb", "4e", 0, 0.5872, 0.25], ["O", "4e", 0, 0.3852, 0.25], ["O", "8f", 0.1584, 0.3306, 0.6064], ["O", "8f", 0.1863, 0.1123, 0.0878]], "relaxed_in": "r²SCAN", "starting_structure": "a calculated one from the Alexandria database"}, "ground_state": {"method": "r²SCAN", "program": "dft", "energy_above_hull_meV_per_atom": 32, "magnetic_order": "none"}, "notes_on_the_results": {"notes": ["The remaining notes are on the crystal's structure and ground state.", "Another structure of this formula, one from the Materials Project in space group C2/m, lies 22 meV per atom below the crystal."]}, "run_times": {"this_property": ["HSE06 single point (22 atoms, 12 k-points): 13 s on 16 vCPUs (AMD EPYC).", "HSE06 DFPT permittivity and Born charges with their ground state (22 atoms, 12 k-points): 3.4 min on 16 vCPUs (AMD EPYC).", "Together these used 58 vCPU-minutes."]}}